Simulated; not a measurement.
{"formula": "Y8Bi3Te4Se", "space_group": "R-3m", "property": "plasma frequency and Fermi velocity", "method": {"name": "r²SCAN+rVV10", "program": "The DFT code and BoltzTraP2 26.3.1", "known_error": "In our tests on 28 metals, its plasma frequencies missed the measured ones by 13% in the median and were mostly too high, most of all in the magnets Fe and FeSn, at 1.7 and 2.6 times the measured."}, "notes": ["BoltzTraP2 interpolated the bands from 15457 irreducible k-points. The sums over the Fermi surface are at 300 K, without spin–orbit coupling. The plasma frequency is Drude's, unscreened. All electrons are taken to have one mean free path λ, which isn't calculated. Correlations that make electrons heavier are left out."], "structure": {"cell": {"a": 8.708, "c": 21.296}, "sites": [["Y", "6c", 0, 0, 0.2498], ["Y", "18h", 0.1584, 0.8416, 0.5796], ["Bi", "9d", 0.5, 0, 0.5], ["Te", "3a", 0, 0, 0], ["Te", "9e", 0.5, 0, 0], ["Se", "3b", 0, 0, 0.5]], "relaxed_in": "r²SCAN+rVV10", "starting_structure": "a calculated one from the Alexandria database"}, "values": {"plasma_frequency_eV": 3.18, "rms_fermi_velocity_1e5_m_per_s": 5.28, "resistivity_times_mean_free_path_1e-16_ohm_m2": 27.3, "lowest_plasma_frequency_eV": 3.1, "highest_plasma_frequency_eV": 3.33, "resistivity_times_mean_free_path_along_best_axis_1e-16_ohm_m2": 24.6, "resistivity_times_mean_free_path_along_worst_axis_1e-16_ohm_m2": 28.9}, "ground_state": {"method": "r²SCAN+rVV10", "program": "dft", "energy_above_hull_meV_per_atom": 32, "magnetic_order": "none"}, "notes_on_the_results": {"notes": ["The plasma frequency is 3.10 eV in the ab plane and 3.33 along c, with a root mean square of 3.18. On their own k-mesh, these sums have 0.40 states per eV and atom at the Fermi level.", "The resistivity times λ is 28.9 × 10⁻¹⁶ Ω m² in the ab plane and 24.6 along c, with a harmonic mean of 27.3."]}, "run_times": {"this_property": ["r²SCAN+rVV10 single point with band energies, 30 runs (16 atoms, 5×5×5 k-mesh): from 16 s (bands at 28 k-points) to 3.9 min (bands at 1,421 k-points) on 16 vCPUs, summing to 55 min.", "BoltzTraP2, band interpolation and Boltzmann transport, 6 runs (16 atoms, 6 bands): from 3 s (146 irreducible k-points) to 37 s (2,496 irreducible k-points) on 4 vCPUs (Intel Xeon), summing to 58 s.", "BoltzTraP2, band interpolation and Boltzmann transport, 2 runs (16 atoms, 6 bands): 4.8 min (7,106 irreducible k-points) and 21 min (15,457 irreducible k-points) on 32 vCPUs (AMD EPYC).", "Together these used 28 vCPU-hours."]}}